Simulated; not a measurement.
{"material": "amorphous TiO₂ on monolayer WSe₂", "family": "amorphous insulators on monolayer channels", "design": {"channel": "WSe2", "host": "Ti", "guest": null, "share": 0.5, "nitrogen": 0}, "what": "one periodic stack of amorphous TiO₂ and monolayer WSe₂, with two interfaces", "formula": "Ti41W12H8O86Se24", "method": "A stack is periodic, with one perfect trigonal prismatic sheet of 12 formula units between the two faces of a film of the insulator. The film was melted and quenched alone by the learned potential PET-MAD, with every mass set to 25 u, and four hydrogens on each face, which extra anions balance (two H₂O in an oxide). Restraints kept it within 21 Å, the anions apart, and each hydrogen on an anion near its face. That potential, with D3's dispersion, laid the sheet on the film and set the stack's height. Then r²SCAN+rVV10 relaxed its atoms for up to about eight steps at Γ, and r²SCAN at one other k-point lined up the sheet and the film's middle by the potentials at their atoms. The insulator's edges are medians over 6 cells of the glass alone, which PET-MAD quenched and r²SCAN relaxed. They are from PBE0 with 1/ε∞ of exact exchange, in one snapshot of PET-MAD's zero-point and 300 K vibrations. The sheet is cut from the 2H crystal, as r²SCAN+rVV10 relaxes that. Its edges are the free sheet's in HSE06, each moved as spin–orbit coupling moves r²SCAN's. The code is our DFT code, but for the crystal, the spin–orbit shifts and the glass's ε∞, which are VASP's.", "check_against_measurements": {"summary": "This method failed its check, against 20 barriers for holes by photoemission on MoS₂ and WS₂ of one or more layers. A change of insulator was 1.31 eV off (root mean square), where 0.5 was allowed and predicting no change gives 1.28. The values were 1.0 eV off, and the worst, one each of TiO₂ and ZnO, 2.5 eV. Three changes of channel on silica were 0.95 eV off, against 0.57. Six conduction edges by internal photoemission were from 0.4 eV too low to 1.4 eV too high. These figures are from before hydrogen was tethered to the anions in the melt. The channel's gap, which the barrier for electrons subtracts, is unchecked, as are the density, the permittivity and the bonds.", "properties": {}}, "caveats": ["The barriers rest on the dipoles of the film's faces, which the potential and the assumed amount of hydrogen set, and the standard errors leave that out. The potential feels no long-range field, and nothing keeps a film unpolarised. So a stack's barriers are for the film's middle, between faces whose own can differ by 2 eV. An insulator that is grown on a sheet may meet it quite differently, and its screening of the sheet's gap isn't included.", "A stack has a gap if r²SCAN gives it over 0.3 eV at its one k-point. The others are averaged in, and the mean is unsound if they are the majority.", "By our own rule, a cell is partly crystallised if its cations' strongest Bragg peak is over half a perfect crystal's. Glassy ones have 0.15 to 0.4 of it, and some lie between.", "The hybrid's gaps of these glasses can miss those of real films by about 2 eV either way. Silica's is 9.9 eV against a measured 8.9 (Afanas'ev and Stesmans, 2000).", "The quick quench leaves defects in some films, such as molecules of water, or silicon with under four anions."], "this_stack": {"electron_barrier_ev": -0.267, "hole_barrier_ev": 3.165, "r2scan_gap_at_one_k_point_ev": 1.144}, "mean_of_all_stacks": {"electron_barrier_ev": -0.404, "hole_barrier_ev": 3.302, "percent_with_a_gap": 100.0}, "partly_crystallised": false, "strongest_bragg_peak_of_the_cations": 0.191, "closest_pair_across_without_hydrogen": {"atoms": "Se–O", "angstrom": 3.1}, "hydrogens_on_no_anion": 0, "oxygens_with_two_or_more_hydrogens": 2, "quench_ps": 14.1, "structure_from_learned_potential": {"lattice_angstrom": [[11.424, 0.0, 0.0], [-5.712, 9.894, 0.0], [0.0, 0.0, 24.566]], "sites_fractional": [["W", 0.1755, 0.6662, 0.0616], ["Se", 0.8422, 0.3317, 0.9938], ["Se", 0.8409, 0.3313, 0.1288], ["W", 0.3411, 0.9982, 0.0618], ["Se", 0.0078, 0.6649, 0.994], ["Se", 0.0077, 0.6643, 0.129], ["W", 0.173, 0.163, 0.0627], ["Se", 0.8412, 0.8314, 0.9937], ["Se", 0.8411, 0.8316, 0.1295], ["W", 0.3434, 0.4988, 0.0618], ["Se", 0.0084, 0.1646, 0.9942], ["Se", 0.0069, 0.1652, 0.1299], ["W", 0.5084, 0.8319, 0.0615], ["Se", 0.1763, 0.4992, 0.995], ["Se", 0.1765, 0.4989, 0.1283], ["W", 0.508, 0.3308, 0.0622], ["Se", 0.1742, 0.9981, 0.9941], ["Se", 0.1739, 0.9968, 0.1299], ["W", 0.6745, 0.665, 0.0616], ["Se", 0.34, 0.3286, 0.9958], ["Se", 0.3409, 0.3313, 0.1299], ["W", 0.8411, 0.9981, 0.0617], ["Se", 0.5082, 0.6649, 0.9937], ["Se", 0.5085, 0.6656, 0.1295], ["W", 0.6742, 0.1645, 0.0613], ["Se", 0.3415, 0.832, 0.9937], ["Se", 0.3416, 0.8317, 0.1294], ["W", 0.8404, 0.4978, 0.0614], ["Se", 0.5076, 0.1649, 0.9938], ["Se", 0.5081, 0.1643, 0.1296], ["W", 0.0076, 0.8317, 0.0617], ["Se", 0.6735, 0.4976, 0.9939], ["Se", 0.6748, 0.4984, 0.1294], ["W", 0.0079, 0.3312, 0.0619], ["Se", 0.675, 0.9981, 0.9936], ["Se", 0.6747, 0.9987, 0.1293], ["Ti", 0.4799, 0.531, 0.6666], ["O", 0.3232, 0.7318, 0.3639], ["O", 0.4938, 0.3936, 0.705], ["O", 0.9303, 0.9835, 0.7527], ["O", 0.0642, 0.6841, 0.7478], ["Ti", 0.0405, 0.1553, 0.3627], ["O", 0.4599, 0.1853, 0.7992], ["O", 0.3793, 0.9988, 0.4019], ["O", 0.4618, 0.9735, 0.7293], ["O", 0.3761, 0.4484, 0.8858], ["Ti", 0.0377, 0.5093, 0.478], ["Ti", 0.0271, 0.3963, 0.3006], ["O", 0.3336, 0.4944, 0.527], ["Ti", 0.389, 0.8484, 0.6723], ["O", 0.1199, 0.0033, 0.8208], ["Ti", 0.2401, 0.4583, 0.8215], ["O", 0.1538, 0.5711, 0.5389], ["O", 0.0089, 0.2291, 0.3022], ["Ti", 0.6926, 0.9683, 0.6193], ["Ti", 0.1618, 0.3327, 0.4981], ["Ti", 0.5401, 0.3575, 0.7735], ["O", 0.9329, 0.418, 0.6904], ["Ti", 0.5208, 0.5486, 0.5423], ["O", 0.5311, 0.6499, 0.7205], ["O", 0.5597, 0.0457, 0.5889], ["Ti", 0.374, 0.952, 0.5598], ["O", 0.7101, 0.4922, 0.6459], ["O", 0.9578, 0.1513, 0.8152], ["O", 0.1859, 0.8393, 0.5382], ["O", 0.3863, 0.1639, 0.6542], ["O", 0.1445, 0.9779, 0.4586], ["Ti", 0.7845, 0.8186, 0.5413], ["O", 0.8527, 0.3925, 0.5832], ["O", 0.7801, 0.2009, 0.7658], ["O", 0.6738, 0.7262, 0.3814], ["O", 0.3984, 0.7076, 0.4545], ["O", 0.0146, 0.2488, 0.6726], ["O", 0.1716, 0.4835, 0.4432], ["Ti", 0.8892, 0.1471, 0.4649], ["Ti", 0.0369, 0.7827, 0.4821], ["O", 0.9697, 0.8784, 0.5346], ["O", 0.4753, 0.4072, 0.5935], ["Ti", 0.1653, 0.2578, 0.6511], ["O", 0.6903, 0.7303, 0.8238], ["O", 0.6558, 0.8934, 0.5472], ["Ti", 0.1316, 0.0677, 0.5315], ["O", 0.2221, 0.9603, 0.7376], ["Ti", 0.5664, 0.8446, 0.4768], ["Ti", 0.8677, 0.876, 0.6896], ["O", 0.9815, 0.6646, 0.6256], ["O", 0.1375, 0.8731, 0.349], ["Ti", 0.5674, 0.0959, 0.4305], ["Ti", 0.7066, 0.2052, 0.5595], ["Ti", 0.098, 0.8271, 0.7957], ["O", 0.4817, 0.6324, 0.6034], ["O", 0.7292, 0.6379, 0.5583], ["O", 0.9454, 0.9699, 0.3599], ["O", 0.2974, 0.4483, 0.6611], ["O", 0.9691, 0.6216, 0.524], ["Ti", 0.8311, 0.8506, 0.4085], ["O", 0.1408, 0.7149, 0.4437], ["Ti", 0.3253, 0.8157, 0.4245], ["Ti", 0.1271, 0.6917, 0.5835], ["O", 0.8047, 0.9399, 0.4675], ["O", 0.258, 0.8652, 0.8253], ["Ti", 0.2841, 0.5585, 0.5912], ["O", 0.6415, 0.2457, 0.6805], ["Ti", 0.3022, 0.5683, 0.3899], ["Ti", 0.453, 0.2662, 0.5181], ["O", 0.2065, 0.1536, 0.3596], ["O", 0.7977, 0.7146, 0.7269], ["O", 0.641, 0.9202, 0.788], ["O", 0.6697, 0.4801, 0.3833], ["Ti", 0.7732, 0.3985, 0.3825], ["O", 0.2722, 0.9056, 0.6359], ["O", 0.2701, 0.2447, 0.5057], ["O", 0.1561, 0.1151, 0.6065], ["Ti", 0.1121, 0.5727, 0.7174], ["O", 0.5122, 0.2083, 0.4654], ["O", 0.0391, 0.4601, 0.2316], ["Ti", 0.5547, 0.7337, 0.7881], ["Ti", 0.5463, 0.3108, 0.6412], ["O", 0.9696, 0.6805, 0.2805], ["O", 0.4431, 0.9247, 0.4952], ["O", 0.1373, 0.4765, 0.769], ["O", 0.7188, 0.1499, 0.4891], ["O", 0.5675, 0.483, 0.8194], ["Ti", 0.1021, 0.1238, 0.7834], ["Ti", 0.3732, 0.0067, 0.7793], ["O", 0.8919, 0.7442, 0.4382], ["O", 0.1877, 0.4813, 0.3332], ["O", 0.8691, 0.1461, 0.3959], ["O", 0.6112, 0.6962, 0.4871], ["O", 0.5988, 0.2897, 0.5669], ["O", 0.5466, 0.8579, 0.6562], ["O", 0.0197, 0.1323, 0.5209], ["O", 0.0239, 0.9034, 0.6667], ["Ti", 0.8265, 0.551, 0.5924], ["Ti", 0.2213, 0.018, 0.389], ["Ti", 0.5868, 0.56, 0.418], ["O", 0.9815, 0.3275, 0.4993], ["Ti", 0.7762, 0.3312, 0.7275], ["Ti", 0.2114, 0.0233, 0.6658], ["O", 0.1298, 0.3498, 0.5838], ["O", 0.8747, 0.4475, 0.4419], ["O", 0.3383, 0.0864, 0.5464], ["O", 0.3938, 0.6332, 0.8203], ["Ti", 0.7664, 0.6375, 0.7938], ["O", 0.7932, 0.8673, 0.6147], ["O", 0.2954, 0.6982, 0.7086], ["O", 0.4229, 0.5066, 0.3912], ["O", 0.731, 0.4422, 0.7684], ["O", 0.0916, 0.2346, 0.4331], ["O", 0.1058, 0.4025, 0.8738], ["O", 0.9002, 0.4375, 0.3289], ["O", 0.3281, 0.7501, 0.5944], ["O", 0.8187, 0.1642, 0.6005], ["O", 0.1814, 0.1622, 0.7095], ["O", 0.6609, 0.2158, 0.379], ["O", 0.5304, 0.4442, 0.4848], ["O", 0.1269, 0.5406, 0.6359], ["Ti", 0.8002, 0.0516, 0.7619], ["O", 0.7845, 0.0032, 0.689], ["O", 0.5848, 0.9431, 0.416], ["Ti", 0.9768, 0.3495, 0.6215], ["O", 0.9273, 0.7156, 0.8275], ["O", 0.2347, 0.3018, 0.8023], ["H", 0.0336, 0.5414, 0.2278], ["H", 0.8891, 0.6848, 0.2732], ["H", 0.0739, 0.806, 0.3229], ["H", 0.9388, 0.5952, 0.3003], ["H", 0.98, 0.237, 0.8321], ["H", 0.3458, 0.3534, 0.8901], ["H", 0.4607, 0.4808, 0.8641], ["H", 0.1198, 0.3705, 0.9081]]}, "structure_after_r2scan": {"lattice_angstrom": [[11.424, 0.0, 0.0], [-5.712, 9.894, 0.0], [0.0, 0.0, 24.566]], "sites_fractional": [["W", 0.2182, 0.6359, 0.0615], ["Se", 0.8846, 0.3011, 0.993], ["Se", 0.8831, 0.3003, 0.1291], ["W", 0.3845, 0.9681, 0.0608], ["Se", 0.0515, 0.6347, 0.9928], ["Se", 0.0509, 0.6361, 0.1283], ["W", 0.2175, 0.1343, 0.0611], ["Se", 0.8845, 0.8018, 0.9924], ["Se", 0.8847, 0.8016, 0.1287], ["W", 0.3861, 0.4683, 0.0611], ["Se", 0.0515, 0.1356, 0.9929], ["Se", 0.0509, 0.1342, 0.1294], ["W", 0.5512, 0.8011, 0.0608], ["Se", 0.2178, 0.4686, 0.9951], ["Se", 0.2194, 0.4683, 0.129], ["W", 0.5518, 0.301, 0.061], ["Se", 0.218, 0.9686, 0.9926], ["Se", 0.2178, 0.9678, 0.1289], ["W", 0.7181, 0.635, 0.0607], ["Se", 0.3849, 0.3005, 0.9935], ["Se", 0.385, 0.3011, 0.129], ["W", 0.8848, 0.9683, 0.0608], ["Se", 0.5516, 0.6348, 0.9927], ["Se", 0.5519, 0.6351, 0.129], ["W", 0.7176, 0.1343, 0.0607], ["Se", 0.3844, 0.8012, 0.9928], ["Se", 0.3853, 0.8022, 0.1291], ["W", 0.8845, 0.4677, 0.061], ["Se", 0.5512, 0.1345, 0.9927], ["Se", 0.5512, 0.1343, 0.1289], ["W", 0.0513, 0.8021, 0.0604], ["Se", 0.7183, 0.468, 0.9928], ["Se", 0.7182, 0.4683, 0.1289], ["W", 0.0503, 0.3007, 0.0618], ["Se", 0.7178, 0.9677, 0.9927], ["Se", 0.7179, 0.968, 0.1287], ["Ti", 0.4688, 0.5445, 0.6694], ["O", 0.3129, 0.7377, 0.3638], ["O", 0.4828, 0.4046, 0.7045], ["O", 0.9154, 0.9919, 0.7531], ["O", 0.0493, 0.6892, 0.7487], ["Ti", 0.0273, 0.1629, 0.3627], ["O", 0.4437, 0.1929, 0.7998], ["O", 0.3702, 0.0106, 0.4016], ["O", 0.4505, 0.9815, 0.7318], ["O", 0.3527, 0.4519, 0.888], ["Ti", 0.0248, 0.5137, 0.4781], ["Ti", 0.0172, 0.4018, 0.2982], ["O", 0.3228, 0.5032, 0.5282], ["Ti", 0.3768, 0.8581, 0.6744], ["O", 0.1072, 0.0101, 0.8204], ["Ti", 0.2239, 0.4655, 0.823], ["O", 0.1423, 0.5769, 0.5392], ["O", 0.9961, 0.2332, 0.3013], ["Ti", 0.6787, 0.9756, 0.6203], ["Ti", 0.1506, 0.3405, 0.4997], ["Ti", 0.5243, 0.3654, 0.7741], ["O", 0.9173, 0.4236, 0.6894], ["Ti", 0.5086, 0.5553, 0.5426], ["O", 0.515, 0.6602, 0.7236], ["O", 0.5474, 0.0524, 0.5896], ["Ti", 0.3619, 0.9592, 0.5606], ["O", 0.6965, 0.4988, 0.6456], ["O", 0.9414, 0.1561, 0.8174], ["O", 0.1706, 0.8465, 0.5405], ["O", 0.3711, 0.1734, 0.6557], ["O", 0.1342, 0.9857, 0.4594], ["Ti", 0.7724, 0.8256, 0.542], ["O", 0.8405, 0.3985, 0.5823], ["O", 0.7682, 0.2107, 0.7662], ["O", 0.6602, 0.7354, 0.383], ["O", 0.3883, 0.7149, 0.4544], ["O", 0.0044, 0.257, 0.6733], ["O", 0.1634, 0.4888, 0.4466], ["Ti", 0.8802, 0.1545, 0.4646], ["Ti", 0.0279, 0.7897, 0.4813], ["O", 0.9576, 0.8868, 0.5348], ["O", 0.4595, 0.4072, 0.5903], ["Ti", 0.1555, 0.2654, 0.6519], ["O", 0.6759, 0.7385, 0.8252], ["O", 0.6418, 0.8999, 0.5475], ["Ti", 0.1193, 0.0735, 0.5324], ["O", 0.2086, 0.9636, 0.7381], ["Ti", 0.5561, 0.8525, 0.4773], ["Ti", 0.8536, 0.885, 0.6904], ["O", 0.9674, 0.6683, 0.6255], ["O", 0.1236, 0.8782, 0.3515], ["Ti", 0.5585, 0.1095, 0.4299], ["Ti", 0.6948, 0.2121, 0.5592], ["Ti", 0.083, 0.8327, 0.7966], ["O", 0.4735, 0.6394, 0.6046], ["O", 0.7174, 0.6453, 0.5589], ["O", 0.9342, 0.9777, 0.3602], ["O", 0.2858, 0.4576, 0.661], ["O", 0.9569, 0.6266, 0.5232], ["Ti", 0.8193, 0.8588, 0.4089], ["O", 0.1356, 0.7272, 0.445], ["Ti", 0.3199, 0.8274, 0.4233], ["Ti", 0.1124, 0.6948, 0.583], ["O", 0.7913, 0.9467, 0.4681], ["O", 0.243, 0.8713, 0.8263], ["Ti", 0.2729, 0.5666, 0.5921], ["O", 0.6277, 0.2523, 0.6811], ["Ti", 0.2909, 0.575, 0.3919], ["Ti", 0.4407, 0.2751, 0.5196], ["O", 0.1957, 0.1621, 0.3611], ["O", 0.7806, 0.7221, 0.7268], ["O", 0.6274, 0.9295, 0.7904], ["O", 0.6596, 0.4898, 0.3824], ["Ti", 0.7658, 0.4105, 0.3772], ["O", 0.2654, 0.9177, 0.637], ["O", 0.2576, 0.2528, 0.5058], ["O", 0.1441, 0.123, 0.607], ["Ti", 0.0976, 0.5785, 0.7175], ["O", 0.5048, 0.2168, 0.4677], ["O", 0.0614, 0.474, 0.2309], ["Ti", 0.5391, 0.7428, 0.7916], ["Ti", 0.5324, 0.3175, 0.6418], ["O", 0.9891, 0.6997, 0.2736], ["O", 0.428, 0.9296, 0.4962], ["O", 0.124, 0.4811, 0.7673], ["O", 0.7067, 0.1569, 0.4891], ["O", 0.549, 0.4912, 0.819], ["Ti", 0.0873, 0.1318, 0.7848], ["Ti", 0.3587, 0.0133, 0.7811], ["O", 0.8804, 0.7528, 0.439], ["O", 0.1657, 0.4818, 0.3392], ["O", 0.8555, 0.1513, 0.3957], ["O", 0.6007, 0.7035, 0.4881], ["O", 0.5868, 0.295, 0.568], ["O", 0.5316, 0.8628, 0.6564], ["O", 0.0081, 0.14, 0.5216], ["O", 0.0102, 0.9104, 0.6675], ["Ti", 0.8125, 0.5555, 0.592], ["Ti", 0.21, 0.0267, 0.3897], ["Ti", 0.5756, 0.5669, 0.4178], ["O", 0.9658, 0.3349, 0.4997], ["Ti", 0.7624, 0.3397, 0.7281], ["Ti", 0.1974, 0.0286, 0.6675], ["O", 0.1174, 0.3569, 0.5836], ["O", 0.8737, 0.4619, 0.435], ["O", 0.3261, 0.0944, 0.5467], ["O", 0.3765, 0.6399, 0.8223], ["Ti", 0.75, 0.6449, 0.7942], ["O", 0.781, 0.8769, 0.6152], ["O", 0.281, 0.7056, 0.7086], ["O", 0.4102, 0.5121, 0.3914], ["O", 0.7149, 0.4493, 0.7689], ["O", 0.0757, 0.2394, 0.4339], ["O", 0.0888, 0.4132, 0.8734], ["O", 0.8843, 0.442, 0.3212], ["O", 0.3138, 0.7555, 0.5947], ["O", 0.8063, 0.1711, 0.601], ["O", 0.1667, 0.1674, 0.7104], ["O", 0.6521, 0.228, 0.3782], ["O", 0.5177, 0.4517, 0.4843], ["O", 0.1135, 0.5449, 0.6361], ["Ti", 0.786, 0.0595, 0.7638], ["O", 0.7689, 0.0112, 0.6901], ["O", 0.5677, 0.9504, 0.4167], ["Ti", 0.9635, 0.3545, 0.6223], ["O", 0.9107, 0.7223, 0.8272], ["O", 0.2189, 0.3088, 0.8022], ["H", 0.0795, 0.5654, 0.2248], ["H", 0.9284, 0.7117, 0.2501], ["H", 0.0703, 0.8166, 0.3214], ["H", 0.938, 0.6084, 0.2886], ["H", 0.9618, 0.2377, 0.8375], ["H", 0.3208, 0.3579, 0.8962], ["H", 0.4387, 0.4812, 0.8685], ["H", 0.1132, 0.4248, 0.9116]]}, "definitions": "The barrier for holes is the channel's valence edge less the insulator's, and that for electrons is the insulator's conduction edge less the channel's. By our own rule, the glass's valence edge passes over one filled level for every 20 anions, which in oxides usually puts it 0.2 to 0.7 eV under the highest, and with nitrogen can put it further. Its conduction edge passes over up to as many empty levels that are spread over fewer than ten atoms.", "run_times": ["r²SCAN and HSE06 on the channel in our DFT code, 2 runs (3 to 12 atoms): 24 to 45 s each on 16 vCPUs (AMD EPYC, Intel Xeon).", "melt, quench and vibrations of the glass with PET-MAD, 6 runs (105 atoms): 1,273 to 3,228 s each on 4 vCPUs (AMD EPYC, Intel Xeon).", "r²SCAN relaxation of the glass in our DFT code, 6 runs (105 atoms): 143 to 1,404 s each on 16 vCPUs (AMD EPYC, Intel Xeon).", "levels of the glass in our DFT code, once with HSE06 and twice with dielectric-dependent PBE0, 6 runs (105 atoms): 282 to 732 s each on 16 vCPUs (AMD EPYC).", "melt and quench of the film with PET-MAD, 16 runs (135 atoms): 877 to 2,241 s each on 4 vCPUs (AMD EPYC, Intel Xeon).", "relaxation of the sheet on the film with PET-MAD and D3, 16 runs (171 atoms): 391 to 597 s each on 4 vCPUs (AMD EPYC, Intel Xeon).", "r²SCAN+rVV10 relaxation of the stack in our DFT code, 16 runs (171 atoms): 78 to 307 s each on 16 vCPUs (AMD EPYC, Intel Xeon)."]}